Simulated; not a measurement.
{"formula": "Ba3CoRu2O9", "space_group": "Cmcm", "property": "electronic permittivity and Born charges", "method": {"name": "HSE06 perturbation theory, with the ions held, on the structure from r²SCAN+U (U = 2.3 eV on Co), in its magnetic order", "program": "dft", "known_error": "In our tests of HSE06 on 15 magnetic insulators, beside four in which it gave no value or didn't finish, the electronic permittivity was typically 6% from the measured one, and no crystal's mean error was much over 10%, except in two compounds of Eu, whose values were 20 and 51% too high, but no tested crystal had a moment on a 4d or 5d metal."}, "notes": ["The indices and the reflectance, at normal incidence, hold well below the gap and above the vibrations, and the polarisability is by Clausius and Mossotti's relation. A single permittivity is a mean over directions, and the single index and the reflectance follow from the mean electronic permittivity. The principal indices are listed lowest first, and the birefringence is their spread.", "Tensors have x along a and y in the plane of a and b, and a Born tensor is that of the atom at its site's listed position, with a row for each direction of the field. An element's sites are numbered in the structure's order.", "The structure's stability wasn't tested in HSE06.", "The remaining notes are on the crystal's structure and ground state.", "The crystal's structure is within 0.1 Å of space group P6_3/mmc.", "r²SCAN+U can choose the wrong magnetic order, or give one to a crystal that really has none.", "With a U, an order of the d orbitals can distort a crystal far more than it really does."], "caution": "Some of these results are doubtful; see the notes after them.", "values": {"electronic_permittivity": 5.47, "refractive_index": 2.34, "principal_refractive_indices": [2.262, 2.298, 2.45], "birefringence": 0.188, "reflectance_below_the_gap": 0.161, "electronic_polarisability_Å3_per_formula_unit": 29.2, "electronic_permittivity_tensor": [[5.28, 0, 0], [0, 5.12, 0], [0, 0, 6.0]], "born_charges_e": [{"site": "Ba1", "mean": 2.73, "tensor": [[3.11, 0, 0], [0, 3.12, 0], [0, 0, 1.96]]}, {"site": "Ba2", "mean": 2.93, "tensor": [[2.88, 0, 0], [0, 2.85, -0.01], [0, -0.03, 3.07]]}, {"site": "Co", "mean": 3.17, "tensor": [[2.91, 0, 0], [0, 3.37, -0.44], [0, -0.18, 3.22]]}, {"site": "Ru", "mean": 4.89, "tensor": [[4.37, 0, 0], [0, 4.13, 0.04], [0, -0.16, 6.16]]}, {"site": "O1", "mean": -2.26, "tensor": [[-1.32, 0, 0], [0, -2.48, 0], [0, 0, -2.99]]}, {"site": "O2", "mean": -2.51, "tensor": [[-1.62, 0, 0], [0, -3.46, -1.13], [0, -1.19, -2.45]]}, {"site": "O3", "mean": -2.32, "tensor": [[-2.27, -0.52, 0], [-0.52, -1.61, 0], [0, 0, -3.06]]}, {"site": "O4", "mean": -2.41, "tensor": [[-2.86, -0.75, 0.83], [-0.75, -1.96, 0.44], [1.04, 0.6, -2.41]]}]}, "structure": {"cell": {"a": 5.778, "b": 9.979, "c": 14.2}, "sites": [["Ba", "4c", 0, 0.0026, 0.25], ["Ba", "8f", 0, 0.3352, 0.0892], ["Co", "4a", 0, 0, 0], ["Ru", "8f", 0, 0.331, 0.6543], ["O", "4c", 0, 0.5184, 0.25], ["O", "8f", 0, 0.1671, 0.5855], ["O", "8g", 0.2266, 0.7435, 0.25], ["O", "16h", 0.2409, 0.4113, 0.5824]], "relaxed_in": "r²SCAN+U (U = 2.3 eV on Co)", "starting_structure": "a calculated one from the Materials Project"}, "ground_state": {"method": "r²SCAN+U", "program": "dft", "energy_above_hull_meV_per_atom": 0, "magnetic_order": "antiferromagnetic"}, "notes_on_the_results": {"notes": ["Where the gap without exact exchange is narrow or closed, as it is here, HSE06's electronic permittivity can be far off.", "The remaining notes are on the crystal's structure and ground state.", "The crystal's relaxation began in space group P6_3/mmc with 30 atoms in the primitive cell, and didn't keep that symmetry.", "The crystal has moments on Ru, which has no U, and in our tests on such compounds the gap in r²SCAN+U was typically a third of HSE06's.", "The ground state leaves out spin–orbit coupling, which is strong on Ru, and can change or remove the moments, and with them the order and any gap."]}, "run_times": {"this_property": ["HSE06 single point (60 atoms, 12 k-points, spin-polarised): 3.1 h on 16 vCPUs (AMD EPYC).", "HSE06 DFPT permittivity and Born charges with their ground state (60 atoms, 12 k-points, further k-points of its own for the field's response, spin-polarised): 21 min on 32 vCPUs (AMD EPYC).", "Together these used 61 vCPU-hours."]}}